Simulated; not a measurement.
{"formula": "EuBi2O6", "space_group": "P-31m", "property": "relaxed structure and formation energy", "method": {"name": "r²SCAN", "program": "dft", "known_error": "On oxides and halides in our tests, it missed measured formation enthalpies by 0.07 eV per atom and volumes by 1% on average. Its competing phases and elements may have used any of our builds. Put on one zero, their energies agreed within 0.13 meV per atom in nine of ten, but about one magnetic run in fifty ended in another state."}, "notes": ["A learned potential took the relaxation's first steps, and DFT finished it. No distortion of lower symmetry was looked for, except any that an order of spins or orbitals brings, so the crystal may be unstable against one.", "The values with spin–orbit coupling rest on a further run, with no atom moved and the spins started along c. All the others leave it out. In our tests on four compounds of Pb, formation energies lay 0.12 eV per atom below measured enthalpies on average without the coupling, and 0.03 below with it.", "The hull is built from a list of measured and predicted phases of these elements, in the same method. Most of those were relaxed by a learned potential and then loosely by DFT, which in a few left the potential's cell as it was.", "Without spin–orbit coupling, which lowers free atoms of Tl, Pb, Bi and Po, the cohesive energy is too high.", "Our list of phases has no other structure of this formula, so none was compared.", "r²SCAN can make the volume of a compound of divalent Eu 5% too small. It also binds trivalent Eu too weakly, by about 0.6 eV for each Eu atom beyond its usual error, in our test against measurement.", "r²SCAN can choose the wrong magnetic order in a metal."], "caution": "Some of these results are doubtful; see the notes after them.", "values": {"formation_energy_eV_per_atom": -1.554, "energy_above_hull_meV_per_atom": 90, "cohesive_energy_eV_per_atom": 4.2, "band_gap_eV": 0.0, "states_at_fermi_level_per_eV_per_atom": 0.36, "unenhanced_sommerfeld_coefficient_mJ_per_K2_per_mol_of_atoms": 0.85, "density_g_per_cm3": 7.98, "volume_Å3_per_atom": 15.39, "magnetic_order": "antiferromagnetic", "kind_of_order_is_decided_in_this_method": true, "net_moment_μB_per_formula_unit": 0.0, "formation_energy_with_spin_orbit_eV_per_atom": -1.455, "band_gap_with_spin_orbit_eV": 0.0, "states_at_fermi_level_with_spin_orbit_per_eV_per_atom": 0.37, "dimensions_of_bonding": 3, "is_polar": false, "nearest_neighbours_Å": {"Bi–O": 2.15, "Eu–O": 2.44}, "neighbours": {"Eu": "6 O at 2.44 Å [EuO₆ octahedron]", "Bi": "6 O at 2.15 Å [BiO₆ octahedron, angles 81 to 94°]", "O": "2 Bi at 2.15 Å (99° apart) and 1 Eu at 2.44 Å"}, "shortest_distances_of_other_pairs_Å": {"Bi–Bi": 3.26}, "lowest_mixture_of_other_formulas": [{"formula": "EuBiO4", "space_group": "P2_1/c", "share_of_atoms": 0.667, "formation_energy_eV_per_atom": -1.917, "structure_is_by_analogy": true}, {"formula": "BiO2", "space_group": "C2/c", "share_of_atoms": 0.333, "formation_energy_eV_per_atom": -1.1, "structure_is_from": "the Materials Project"}], "energy_above_that_mixture_meV_per_atom": 90}, "structure": {"cell": {"a": 5.638, "c": 5.033}, "sites": [["Eu", "1a", 0, 0, 0], ["Bi", "2d", "1/3", "2/3", 0.5], ["O", "6k", 0.3588, 0, 0.2718]], "relaxed_in": "r²SCAN", "before_relaxation": {"source": "a calculated one from the Alexandria database", "space_group": "P-31m", "cell": {"a": 5.691, "c": 5.159}, "sites": [["Eu", "1a", 0, 0, 0], ["Bi", "2d", "1/3", "2/3", 0.5], ["O", "6k", 0.3583, 0, 0.2714]]}}, "notes_on_the_results": {"notes": ["The states at the Fermi level are averaged over about 0.1 eV. Its bands overlap so little that this average may be what gives it most of them, so they and the Sommerfeld coefficient are only rough.", "Through its 6 O, Eu shares corners with 12 Bi. Through its 6 O, Bi shares edges with 3 Bi, and corners with 6 Eu.", "The formation energy is relative to distorted bcc Eu (antiferromagnetic in r²SCAN), rhombohedral Bi and O₂ molecules.", "The relaxed crystal is itself among the listed phases, one built by analogy with a form of SrBi₂O₆.", "Its Eu has a moment of about 6 μB, which marks it as trivalent, or nearly so. The real trivalent ion has no moment in its ground state, since its orbital moment, which is left out here, cancels its spin. r²SCAN also puts its one empty majority-spin 4f level at or just above the Fermi level, which closes any real gap or makes it far too narrow.", "It has no gap, as the valence and conduction bands overlap, by at least 0.18 eV. r²SCAN puts europium's filled 4f states too high, which often closes a gap. In that functional the crystal's electrons nearly fill whole bands, so the real one may well be a semiconductor."]}, "run_times": {"relaxation_and_ground_state": ["The learned potential PET-OMat, first guess at the structure, which DFT may not use (9 atoms): 7 s on 4 vCPUs (Intel Xeon).", "r²SCAN single point, 7 runs (spin-polarised): from 10 s (9 atoms, 80 k-points) to 16 s (18 atoms, 75 k-points, light settings) on 4 vCPUs (Intel Xeon), summing to 92 s.", "r²SCAN single point, 5 runs (spin-polarised): from 13 s (9 atoms, 768 k-points) to 70 s (18 atoms, 384 k-points) on 16 vCPUs (Intel Xeon), summing to 2.2 min.", "r²SCAN relaxation, 3 runs (9 atoms, spin-polarised): from 13 s (324 k-points, 5 steps) to 27 s (640 k-points, 2 steps) on 16 vCPUs (Intel Xeon), summing to 67 s.", "r²SCAN single point with band energies (18 atoms, 384 k-points, bands at 222 k-points, spin-polarised): 53 s on 16 vCPUs (Intel Xeon).", "r²SCAN single point with density of states (18 atoms, 75 k-points, 600-point k-mesh for the density of states, spin-polarised): 31 s on 16 vCPUs (Intel Xeon).", "r²SCAN+SOC single point with density of states (18 atoms, 75 k-points, 600-point k-mesh for the density of states): 1.8 min on 16 vCPUs (Intel Xeon).", "Together these used 1.8 vCPU-hours."]}}